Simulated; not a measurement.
{"material": "amorphous Ga₀.₆Zr₀.₄O₁.₇ on Si₃Ge", "family": "amorphous insulators on silicon, germanium and other cubic channels", "design": {"channel": "Si3Ge", "host": "Ga", "guest": "Zr", "share": 0.4, "nitrogen": 0}, "what": "one cell of amorphous Ga₀.₆Zr₀.₄O₁.₇", "formula": "Ga24Zr16O68", "method": "Quenched from the melt with the learned potential PET-MAD, which also gave the vibrations, and relaxed with its cell in r²SCAN (our DFT code). The gap with vibrations is from one snapshot, so its difference from the gap at rest is noisy. A gap is at Γ. It passes over one filled level for every 20 anions, and up to as many empty ones that are spread over fewer than ten atoms. The optical permittivity is from r²SCAN in VASP.", "check_against_measurements": {"summary": "This method failed its check, against internal photoemission from one group on 12 channels and photoemission from seven groups on silicon. Between channels, a change in the insulator's conduction edge over the channel's valence edge was 0.68 eV off (root mean square), where 0.5 was allowed and predicting no change gives 0.70. A change of insulator was 0.69 eV off for electrons, against 0.64, and 0.87 for holes, against 0.92. Without silica, both were about twice as far off as predicting no change. Against internal photoemission, the conduction edges of insulators other than silica lay 0.5 eV too low on silicon, on average, and 0.5 eV too high on germanium. Barriers for holes were 0.7 eV too high on average, and Al₂O₃'s and HfO₂'s on silicon 0.9 to 2.3 eV too high. Nine of the alloy channels weren't compared, SiGe among them. The channel's gap, which the barrier for electrons subtracts, is unchecked, as are the density, the permittivity and the bonds.", "properties": {}}, "caveats": ["By our own rule, a cell is partly crystallised if its cations' strongest Bragg peak is over half a perfect crystal's. Glassy ones have 0.15 to 0.4 of it, and some lie between.", "The hybrid's gaps of these glasses can miss those of real films by about 2 eV either way. Silica's is 9.9 eV against a measured 8.9 (Afanas'ev and Stesmans, 2000)."], "quench_ps": 14.4, "partly_crystallised": false, "density_g_cm3": 5.215, "optical_permittivity_zz": 3.948, "gap_ev": {"r2scan": 3.631, "hse06": 4.738, "dielectric_dependent_pbe0": 5.513, "dielectric_dependent_pbe0_with_vibrations": 5.226}, "cations": {"Ga": {"anions_around": 4.5, "median_bond_angstrom": 1.887}, "Zr": {"anions_around": 6.5, "median_bond_angstrom": 2.145}}, "largest_force_left_ev_angstrom": 0.045, "structure_from_learned_potential": {"lattice_angstrom": [[11.076, 0.0, 0.0], [0.0, 11.076, 0.0], [0.0, 0.0, 11.076]], "sites_fractional": [["O", 0.8546, 0.8878, 0.2765], ["Ga", 0.3458, 0.1634, 0.8623], ["O", 0.7267, 0.7395, 0.8017], ["O", 0.3055, 0.1008, 0.5071], ["Ga", 0.5456, 0.3708, 0.2176], ["Ga", 0.56, 0.7052, 0.7914], ["O", 0.8069, 0.1517, 0.275], ["O", 0.2199, 0.615, 0.5845], ["Ga", 0.1117, 0.5553, 0.7092], ["O", 0.6243, 0.3365, 0.0792], ["O", 0.8046, 0.5145, 0.97], ["Zr", 0.3832, 0.5262, 0.5558], ["Ga", 0.0568, 0.1859, 0.7662], ["O", 0.0773, 0.8571, 0.1286], ["O", 0.5785, 0.9339, 0.3237], ["O", 0.2815, 0.8912, 0.7382], ["Ga", 0.1963, 0.3874, 0.8703], ["Ga", 0.8416, 0.632, 0.0761], ["O", 0.8662, 0.7875, 0.0309], ["O", 0.4254, 0.7426, 0.8886], ["O", 0.4438, 0.5143, 0.0329], ["O", 0.4109, 0.2998, 0.9396], ["O", 0.8561, 0.4752, 0.4193], ["O", 0.4296, 0.0165, 0.9058], ["O", 0.707, 0.0513, 0.7874], ["Ga", 0.1093, 0.7194, 0.0445], ["Zr", 0.7394, 0.8728, 0.4], ["O", 0.582, 0.0958, 0.1188], ["O", 0.5689, 0.5351, 0.825], ["O", 0.0042, 0.6892, 0.7097], ["O", 0.258, 0.6482, 0.0587], ["O", 0.4568, 0.6746, 0.6543], ["O", 0.8013, 0.5184, 0.6584], ["Ga", 0.5355, 0.0305, 0.7749], ["Zr", 0.3704, 0.5891, 0.1976], ["Zr", 0.994, 0.1979, 0.312], ["O", 0.5459, 0.5342, 0.2495], ["O", 0.9064, 0.9169, 0.7767], ["O", 0.0265, 0.2218, 0.9248], ["O", 0.4155, 0.8751, 0.4821], ["Zr", 0.6272, 0.4345, 0.6746], ["O", 0.8103, 0.2591, 0.9613], ["Ga", 0.8361, 0.6776, 0.6849], ["Zr", 0.2004, 0.9838, 0.2092], ["O", 0.4351, 0.1451, 0.7141], ["O", 0.5743, 0.5146, 0.5138], ["O", 0.9018, 0.2147, 0.4709], ["O", 0.0101, 0.5884, 0.0946], ["Zr", 0.762, 0.8884, 0.9243], ["Ga", 0.5521, 0.4036, 0.9412], ["O", 0.0479, 0.4703, 0.8527], ["Zr", 0.9136, 0.3744, 0.5641], ["Ga", 0.1026, 0.2085, 0.0702], ["Ga", 0.7902, 0.948, 0.6593], ["O", 0.5519, 0.8814, 0.7085], ["O", 0.3735, 0.0352, 0.256], ["Ga", 0.9282, 0.9315, 0.1369], ["Zr", 0.4895, 0.938, 0.1296], ["O", 0.7198, 0.3032, 0.5828], ["Ga", 0.7691, 0.2149, 0.8078], ["O", 0.0865, 0.0489, 0.676], ["O", 0.5265, 0.1609, 0.4688], ["Zr", 0.7116, 0.1948, 0.4388], ["Zr", 0.9905, 0.5167, 0.284], ["O", 0.2692, 0.5235, 0.8022], ["O", 0.1478, 0.7999, 0.8964], ["O", 0.4536, 0.7584, 0.2048], ["Zr", 0.7352, 0.178, 0.1091], ["Ga", 0.3511, 0.5996, 0.9252], ["O", 0.6092, 0.8694, 0.0036], ["O", 0.3221, 0.3635, 0.4683], ["Ga", 0.4037, 0.8333, 0.6415], ["O", 0.0896, 0.0521, 0.3773], ["O", 0.0217, 0.6624, 0.3785], ["O", 0.8206, 0.0217, 0.0387], ["Ga", 0.1602, 0.0241, 0.523], ["Ga", 0.4354, 0.0315, 0.4101], ["Zr", 0.939, 0.399, 0.983], ["Ga", 0.323, 0.2848, 0.0841], ["Ga", 0.4866, 0.7707, 0.3678], ["Ga", 0.3179, 0.8746, 0.9068], ["O", 0.2028, 0.5269, 0.279], ["O", 0.3131, 0.9061, 0.0715], ["O", 0.8117, 0.5847, 0.2299], ["O", 0.0288, 0.0778, 0.1558], ["Ga", 0.4001, 0.2349, 0.5683], ["O", 0.8065, 0.8022, 0.5725], ["O", 0.2274, 0.8423, 0.3147], ["Zr", 0.1809, 0.7159, 0.4282], ["O", 0.3808, 0.3588, 0.2192], ["O", 0.137, 0.8557, 0.5506], ["O", 0.2552, 0.1392, 0.0247], ["O", 0.7428, 0.0221, 0.5192], ["Ga", 0.2274, 0.3624, 0.332], ["O", 0.0571, 0.365, 0.3805], ["O", 0.184, 0.3715, 0.035], ["O", 0.6328, 0.3086, 0.8134], ["O", 0.9579, 0.3311, 0.1572], ["Zr", 0.6878, 0.5354, 0.3674], ["O", 0.2166, 0.2474, 0.7787], ["O", 0.4477, 0.3797, 0.652], ["Zr", 0.0838, 0.8595, 0.7317], ["O", 0.6445, 0.7151, 0.3962], ["O", 0.1809, 0.2284, 0.2343], ["O", 0.3723, 0.6399, 0.3983], ["O", 0.9062, 0.2429, 0.7174], ["O", 0.658, 0.3395, 0.3334], ["O", 0.0694, 0.4216, 0.6235]]}, "structure_after_r2scan": {"lattice_angstrom": [[11.184, -0.017, 0.366], [-0.017, 10.817, -0.018], [0.366, -0.018, 11.122]], "sites_fractional": [["O", 0.8566, 0.8796, 0.2766], ["Ga", 0.3533, 0.1685, 0.8632], ["O", 0.726, 0.7489, 0.7955], ["O", 0.3062, 0.1039, 0.5047], ["Ga", 0.5329, 0.3711, 0.2124], ["Ga", 0.5615, 0.718, 0.7782], ["O", 0.8144, 0.1413, 0.2731], ["O", 0.2075, 0.5951, 0.5917], ["Ga", 0.0931, 0.5389, 0.7073], ["O", 0.611, 0.3363, 0.0706], ["O", 0.8255, 0.5163, 0.973], ["Zr", 0.3823, 0.5265, 0.5743], ["Ga", 0.0624, 0.2206, 0.7347], ["O", 0.0747, 0.8562, 0.1305], ["O", 0.589, 0.9477, 0.3398], ["O", 0.2815, 0.9093, 0.7402], ["Ga", 0.2222, 0.3928, 0.8737], ["Ga", 0.8502, 0.6358, 0.0807], ["O", 0.8761, 0.7904, 0.0243], ["O", 0.4295, 0.7561, 0.8851], ["O", 0.4584, 0.5326, 0.0367], ["O", 0.3898, 0.3156, 0.9481], ["O", 0.8411, 0.456, 0.4093], ["O", 0.4409, 0.0206, 0.9126], ["O", 0.7122, 0.0495, 0.7955], ["Ga", 0.1152, 0.7178, 0.0435], ["Zr", 0.7384, 0.8705, 0.4047], ["O", 0.5816, 0.095, 0.1236], ["O", 0.5674, 0.5425, 0.8161], ["O", 0.0011, 0.6863, 0.7112], ["O", 0.2595, 0.6413, 0.0613], ["O", 0.4512, 0.6846, 0.6505], ["O", 0.805, 0.5156, 0.6527], ["Ga", 0.5465, 0.0334, 0.7762], ["Zr", 0.3688, 0.5965, 0.2019], ["Zr", 0.9981, 0.2012, 0.3031], ["O", 0.5416, 0.5351, 0.2546], ["O", 0.9109, 0.9197, 0.7717], ["O", 0.014, 0.2141, 0.8987], ["O", 0.4051, 0.8778, 0.4779], ["Zr", 0.6286, 0.4305, 0.672], ["O", 0.8126, 0.2646, 0.9739], ["Ga", 0.8384, 0.6793, 0.6798], ["Zr", 0.1983, 0.9696, 0.2151], ["O", 0.4425, 0.1418, 0.7145], ["O", 0.5757, 0.5115, 0.5173], ["O", 0.9013, 0.2017, 0.4637], ["O", 0.0146, 0.5882, 0.1019], ["Zr", 0.7705, 0.8918, 0.925], ["Ga", 0.5444, 0.4081, 0.9408], ["O", 0.0702, 0.4758, 0.8601], ["Zr", 0.9079, 0.3626, 0.5542], ["Ga", 0.099, 0.1716, 0.0197], ["Ga", 0.8012, 0.9554, 0.6577], ["O", 0.5527, 0.8865, 0.6969], ["O", 0.3702, 0.0259, 0.255], ["Ga", 0.9251, 0.9329, 0.1351], ["Zr", 0.4842, 0.9384, 0.1132], ["O", 0.7184, 0.3007, 0.5706], ["Ga", 0.7718, 0.2187, 0.8236], ["O", 0.0855, 0.0621, 0.666], ["O", 0.5245, 0.1681, 0.4642], ["Zr", 0.7098, 0.1862, 0.4312], ["Zr", 0.9835, 0.5179, 0.2886], ["O", 0.299, 0.5259, 0.8034], ["O", 0.1486, 0.8009, 0.8949], ["O", 0.4586, 0.7665, 0.2098], ["Zr", 0.7281, 0.1889, 0.1233], ["Ga", 0.3662, 0.6062, 0.9264], ["O", 0.6154, 0.8639, 0.0025], ["O", 0.3208, 0.367, 0.4786], ["Ga", 0.4034, 0.8481, 0.6381], ["O", 0.0956, 0.0466, 0.3707], ["O", 0.0111, 0.6478, 0.4091], ["O", 0.8207, 0.0256, 0.0442], ["Ga", 0.1608, 0.0262, 0.5166], ["Ga", 0.4404, 0.0345, 0.4017], ["Zr", 0.9531, 0.3965, 0.9937], ["Ga", 0.2901, 0.2825, 0.1045], ["Ga", 0.4853, 0.7674, 0.3724], ["Ga", 0.3144, 0.881, 0.9029], ["O", 0.1975, 0.5359, 0.2925], ["O", 0.3103, 0.8987, 0.0682], ["O", 0.813, 0.5963, 0.2366], ["O", 0.0349, 0.0818, 0.1477], ["Ga", 0.3984, 0.2325, 0.5722], ["O", 0.8143, 0.8055, 0.5693], ["O", 0.2207, 0.8161, 0.3054], ["Zr", 0.1755, 0.6986, 0.4337], ["O", 0.3692, 0.3774, 0.2151], ["O", 0.143, 0.8528, 0.5533], ["O", 0.2559, 0.1287, 0.0188], ["O", 0.7384, 0.0234, 0.5258], ["Ga", 0.2252, 0.3697, 0.3513], ["O", 0.0516, 0.3683, 0.3947], ["O", 0.1567, 0.3501, 0.0298], ["O", 0.6318, 0.3073, 0.818], ["O", 0.9478, 0.3451, 0.1743], ["Zr", 0.6811, 0.5292, 0.3615], ["O", 0.2277, 0.2489, 0.7806], ["O", 0.4502, 0.3752, 0.6563], ["Zr", 0.0864, 0.8637, 0.7318], ["O", 0.6391, 0.7132, 0.3996], ["O", 0.1878, 0.2396, 0.2451], ["O", 0.3701, 0.6348, 0.4069], ["O", 0.8915, 0.24, 0.7092], ["O", 0.6564, 0.321, 0.3024], ["O", 0.064, 0.3803, 0.6417]]}, "run_times": ["r²SCAN and HSE06 on the channel's crystal in our DFT code (8 atoms): 120 s on 16 vCPUs (Intel Xeon).", "melt, quench and vibrations of the glass with PET-MAD, 6 runs (108 atoms): 845 to 2,530 s each on 4 vCPUs (AMD EPYC, Intel Xeon).", "r²SCAN relaxation of the glass in our DFT code, 6 runs (108 atoms): 100 to 278 s each on 16 vCPUs (AMD EPYC, Intel Xeon).", "levels of the glass in our DFT code, once with HSE06 and twice with dielectric-dependent PBE0, 6 runs (108 atoms): 224 to 487 s each on 16 vCPUs (AMD EPYC, Intel Xeon).", "melt and quench of the insulator on the channel with PET-MAD, 10 runs (231 atoms): 734 to 1,105 s each on 16 vCPUs (AMD EPYC, Intel Xeon).", "r²SCAN relaxation of the stack in our DFT code, 10 runs (231 atoms): 172 to 431 s each on 16 vCPUs (Intel Xeon)."]}